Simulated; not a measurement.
{"formula": "Mg2HfSn", "space_group": "P4/mmm", "property": "Mössbauer parameters", "of": {"nucleus": "119Sn"}, "method": {"name": "r²SCAN", "program": "dft", "known_error": "In our tests its isomer shifts missed 27 measured ones by 0.12 mm/s on average, and its splittings were typically a quarter off, and too large for tin(II)."}, "notes": ["The parameters are for atoms at rest. Velocities are for the γ ray of 23.87 keV. The splitting has the sign of eQVzz, for the excited level's tabulated quadrupole moment Q of −132 mb (Stone, IAEA, INDC(NDS)-0833, 2021).", "The isomer shift is against CaSnO₃ or SnO₂, from the density at the nucleus by a straight line that is fitted to the measured shifts of 27 sites. How well it ranks similar crystals hasn't been tested.", "Spin–orbit coupling is left out, which can move the gradients at and beside Hf and Sn. In our tests it moved some heavy elements' by next to nothing, and Bi's in Bi₂Se₃ by over half."], "values": {"sites": {"Sn": {"isomer_shift_mm_per_s": 1.66, "quadrupole_splitting_mm_per_s": -1.16, "Vzz_1e21_V_per_m2": 14.0, "asymmetry": 0, "Vzz_axis": "along c"}}}, "structure": {"cell": {"a": 4.319, "c": 4.479}, "sites": [["Mg", "2e", 0, 0.5, 0.5], ["Hf", "1a", 0, 0, 0], ["Sn", "1c", 0.5, 0.5, 0]], "relaxed_in": "r²SCAN", "starting_structure": "a calculated one from the Alexandria database"}, "ground_state": {"method": "r²SCAN", "program": "dft", "energy_above_hull_meV_per_atom": 82, "magnetic_order": "none"}, "notes_on_the_results": {"notes": ["By Löwdin's projections, Sn's valence shell holds 1.49 s and 3.69 p electrons, of which the p orbital along the axis of Vzz holds 1.21 electrons, and the two across it 1.24 each on average. These counts move charge from anions to cations, so they compare only between sites with like neighbours, and to about 0.03 electron. In our tests an imbalance of under 0.2 electron followed the gradient poorly. In a few test crystals an s electron was worth about +3.6 mm/s of shift, and a p electron −0.4."]}, "run_times": {"this_property": ["r²SCAN single point with electric field gradients (4 atoms, 11,492 k-points): 17 s on 16 vCPUs (AMD EPYC).", "r²SCAN single point with electric field gradients (4 atoms, 4,608 k-points): 25 s on 4 vCPUs (AMD EPYC).", "r²SCAN single point (4 atoms, 2,420 k-points): 20 s on 4 vCPUs (AMD EPYC).", "Together these used 7.5 vCPU-minutes."]}}